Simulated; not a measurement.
{"formula": "CsGdMgS3", "space_group": "Cmcm", "property": "altermagnetism and spin splitting", "method": {"name": "r²SCAN+rVV10", "program": "dft", "known_error": "Its classing of a given order agreed with a second analysis for all 137 antiferromagnets in our tests, so it is as sure as the calculated order and structure."}, "notes": ["The remaining notes are on the crystal's structure and ground state.", "The gap in r²SCAN+rVV10 is typically 20 to 30% too narrow, by our tests.", "r²SCAN+rVV10 can choose the wrong magnetic order, or give one to a crystal that really has none."], "structure": {"cell": {"a": 4.123, "b": 15.237, "c": 10.847}, "sites": [["Cs", "4c", 0, 0.2632, 0.25], ["Gd", "4a", 0, 0, 0], ["Mg", "4c", 0, 0.5415, 0.25], ["S", "4c", 0, 0.9519, 0.25], ["S", "8f", 0, 0.3838, 0.5557]], "relaxed_in": "r²SCAN+rVV10", "starting_structure": "a calculated one from the Open Quantum Materials Database"}, "values": {"is_altermagnet": false, "largest_spin_moment_within_a_sphere_μB": 6.97, "best_other_order_less_best_altermagnet_meV_per_magnetic_atom": -1.8}, "ground_state": {"method": "r²SCAN+rVV10", "program": "dft", "energy_above_hull_meV_per_atom": 42, "magnetic_order": "antiferromagnetic"}, "notes_on_the_results": {"notes": ["In the calculated order, spins are opposed in all of the Gd–Gd pairs at 4.12 Å and in all at 5.42 Å. The real crystal's pattern can be another.", "It isn't an altermagnet, since a translation takes one spin's atoms to the other's, which makes the two spins' bands the same at every k-point. Of the orders that were searched, the best altermagnet lies 1.8 meV per Gd higher. That compares the best order of each sort on the structure and k-points of the search's rougher runs, and so leaves out what each gains by relaxing."]}}